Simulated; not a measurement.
{"material": "amorphous Hf₆₀Sr₃₅Sc₅ oxide", "nominal_atomic_percent": {"Hf": 22.86, "O": 61.9, "Sc": 1.9, "Sr": 13.33}, "how_its_cells_were_made": "The learned potential PET-MAD-S 1.6 cooled 6 melts of about 101 atoms (starting temperature 4300 to 4500 K) at 94 to 99 K/ps, with its pressure corrected to DFT's, to 45% of their starting temperature, and then to 300 K in a few ps. VASP, in r²SCAN+rVV10 without spin, then relaxed each glass's atoms and volume at 0 K. Springs kept the hot anions from pairing. So fast a quench leaves more disorder than a real glass has, and the composition may really crystallise or unmix.", "cells": 6, "density": {"method": "The volume that VASP's r²SCAN+rVV10 gave after the learned potential's quench.", "known_error": "It was 4% from the measured density (root mean square) in 45 oxide glasses and dense films.", "g_per_cm3": 7.27}, "thermal_conductivity": {"method": "Calculated by the harmonic theory of Allen and Feldman, in r²SCAN+rVV10 without spin, by our plane-wave PAW DFT code. That relaxed each cell's atoms again at its volume, to 0.003 eV/Å, and found its force constants by perturbation theory, at 500 eV and Γ. They were interpolated to 4×4×4 wavevectors, with the long-ranged forces of the Born charges. A mode's diffusivity sums its couplings to the others by the heat flux, and we gave that sum's delta function a Gaussian's standard deviation of 0.94 to 1 meV, which is four spacings of the lower half of the modes. The modes have Bose–Einstein statistics, and the structure is frozen at every temperature. Anharmonicity, the long free paths of sound waves, any electrons' heat and a film's interfaces are left out.", "known_error": "It usually reads low, and it failed its check on films. For about 55 bulk oxide glasses at room temperature, it gave a median 0.8 of the measured value, and 0.65 to 1.1 for eight in ten. About a quarter of those were measured as diffusivities, which we multiplied by our own heat capacities. For 19 oxide and nitride films the median was 0.8 too, but that range was 0.5 to 1.6, and it predicted the changes between one laboratory's films no better than assuming none. In–Zn and In–Ga–Zn oxides read 0.45 to 0.75, and no oxide of Hf or Zr could be checked. Other temperatures are nearly unchecked, and the cold values can be much lower still, as Si₃N₄'s was at 100 K.", "numerical_tests": "In tests on three to fourteen oxide cells each, other k-points, a higher cutoff or HSE06 moved the value at 300 K by under 2%. Twice the atoms moved Al₂O₃'s by 2%, and SiO₂'s by −1 ± 8%. VASP's force constants, with our own sum, agreed within 3% in two cells.", "cautions": ["Some of these results are doubtful; see the notes after them."], "at_300_k_w_per_m_k": 0.695, "its_standard_error_over_the_cells": 0.01, "by_cell_at_300_k_w_per_m_k": {"1": 0.697, "2": 0.727, "3": 0.673, "4": 0.677, "5": 0.675, "6": 0.718}, "thermal_diffusivity_at_300_k_mm2_per_s": 0.306, "by_temperature_w_per_m_k": {"100 K": 0.378, "150 K": 0.501, "200 K": 0.589, "250 K": 0.651, "300 K": 0.695, "400 K": 0.748, "500 K": 0.777, "600 K": 0.794}, "notes_on_the_results": {"cautions": ["In cell 6, some interpolated modes away from Γ are imaginary, and are left out."]}}, "minimum_thermal_conductivity": {"method": "Cahill and Pohl's formula, for comparison, with the speeds of sound from Voigt's averages of VASP's r²SCAN+rVV10 elastic constants. For those a learned potential proposed how the ions follow a strain.", "known_error": "For about 75 oxides and nitrides, the value at 300 K was a median 1.0 times the measured one, and 0.7 to 1.6 for eight in ten. Such cells' Young's moduli average about a fifth under the measured ones, so the speeds are probably a tenth low.", "longitudinal_and_transverse_speeds_km_per_s": [4.49, 2.34], "at_300_k_w_per_m_k": 0.79, "at_high_temperature_w_per_m_k": 0.86}, "thermodynamics": {"method": "Our harmonic sums over the same r²SCAN+rVV10 modes of our DFT code, at constant volume.", "known_error": "They weren't checked against measurements. They leave out anharmonicity, expansion, the glass transition and the configurational entropy.", "heat_capacity_j_per_g_k": {"100 K": 0.144, "150 K": 0.207, "200 K": 0.254, "250 K": 0.288, "300 K": 0.312, "400 K": 0.342, "500 K": 0.359, "600 K": 0.369}, "vibrational_entropy_at_300_k_j_per_k_and_mole_of_atoms": 22.6, "zero_point_energy_mev_per_atom": 61.1}, "vibrations": {"method": "Our sums over the same harmonic r²SCAN+rVV10 modes and Allen–Feldman diffusivities of our DFT code, with the cells pooled. A participation ratio is 1 where all atoms share a mode's energy equally.", "known_error": "They weren't checked against measurements. In four cells of various glasses, VASP's wavenumbers agreed within about 5 cm⁻¹ (root mean square). So small a cell describes the lowest band poorly, and overstates a localised mode's participation ratio.", "columns": ["per cent of the modes", "their mean diffusivity in mm²/s", "per cent of the conductivity at 300 K", "their mean participation ratio at Γ", "per cent of the infrared intensity at Γ, by the Born charges of every cell"], "by_wavenumber_per_cm": {"0 to 50": [2.5, 0.72, 7.5, 0.2, 0.2], "50 to 100": [10.2, 0.442, 18.4, 0.26, 1.1], "100 to 150": [12.0, 0.354, 17.1, 0.28, 2.1], "150 to 200": [10.2, 0.288, 11.4, 0.33, 3.3], "200 to 250": [8.2, 0.214, 6.6, 0.34, 5.5], "250 to 300": [7.0, 0.226, 5.6, 0.32, 12.4], "300 to 350": [7.1, 0.266, 6.4, 0.3, 15.9], "350 to 400": [6.8, 0.272, 5.9, 0.29, 15.2], "400 to 450": [6.8, 0.273, 5.5, 0.3, 10.9], "450 to 500": [6.2, 0.274, 4.6, 0.27, 9.1], "500 to 550": [6.2, 0.26, 4.0, 0.25, 8.8], "550 to 600": [5.2, 0.254, 3.0, 0.24, 7.5], "600 to 650": [3.2, 0.249, 1.6, 0.22, 3.8], "650 to 700": [3.0, 0.222, 1.2, 0.22, 1.7], "700 to 750": [3.2, 0.155, 0.8, 0.16, 1.6], "750 to 800": [1.7, 0.067, 0.2, 0.09, 0.8], "800 to 850": [0.4, 0.021, 0.0, 0.04, 0.3], "850 to 900": [0.1, 0.007, 0.0, 0.03, 0.0]}}, "dielectric_response": {"method": "Perturbation theory in r²SCAN+rVV10 by our DFT code, on a shifted 2×2×2 mesh, with the ions' part from the harmonic modes at Γ. One soft mode can dominate that part in a cell, so these are medians over every cell.", "known_error": "These weren't themselves checked against measurements. In 356 oxide cells both constants were a median 2% above those of a method in VASP, whose static constant erred by about 25% against measured oxides. That one was 1.6 to 1.8 times too high for five of nine films with much La or Zr, and only 0.4 to 0.6 of the four highest measured constants, those of Nb₂O₅, SrTa₂O₆, LaLuO₃ and a bismuth borate.", "electronic_dielectric_constant": 3.78, "static_dielectric_constant": 16.2, "mean_born_charges_e": {"Hf": 4.61, "O": -2.37, "Sc": 3.58, "Sr": 2.56}}, "run_times": ["r²SCAN+rVV10 relaxation, perturbation theory with a field and Allen–Feldman sums in our DFT code, 6 runs (100 to 102 atoms): 815 to 1,020 s each on 16 vCPUs (AMD EPYC)."]}